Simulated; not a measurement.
{"formula": "La2RhCu", "space_group": "Amm2", "property": "electric field gradients and quadrupole couplings", "method": {"name": "r²SCAN", "program": "dft", "known_error": "In our tests on 74 crystals, 83 quadrupole couplings of various elements lay typically 10% from the measured ones, and within 25% four times in five, though small ones can be far off."}, "notes": ["The gradients are for atoms at rest. Vzz is the tensor's principal value of largest size. A coupling is the size of eQVzz/h, for the isotope's tabulated quadrupole moment Q (Stone, IAEA, INDC(NDS)-0833, 2021). A site's number counts its element's sites in the structure's order."], "caution": "Some of these results are doubtful; see the notes after them.", "structure": {"cell": {"a": 4.538, "b": 4.046, "c": 10.546}, "sites": [["La", "2a", 0, 0, 0], ["La", "2b", 0.5, 0, 0.2775], ["Rh", "2a", 0, 0, 0.7297], ["Cu", "2b", 0.5, 0, 0.57]], "relaxed_in": "r²SCAN", "starting_structure": "a calculated one from the Open Quantum Materials Database"}, "values": {"sites": {"La1": {"Vzz_1e21_V_per_m2": 5.56, "asymmetry": 0.56, "isotope": "139La", "quadrupole_coupling_size_MHz": 27.7, "highest_NQR_line_MHz": 5.73}, "La2": {"Vzz_1e21_V_per_m2": 5.1, "asymmetry": 0.79, "isotope": "139La", "quadrupole_coupling_size_MHz": 25.4, "highest_NQR_line_MHz": 5.07}, "Rh": {"Vzz_1e21_V_per_m2": -7.75, "asymmetry": 0.17}, "Cu": {"Vzz_1e21_V_per_m2": -3.89, "asymmetry": 0.51, "Vzz_axis": "along a", "isotope": "63Cu", "quadrupole_coupling_size_MHz": 20.7, "highest_NQR_line_MHz": 10.8}}}, "ground_state": {"method": "r²SCAN", "program": "dft", "energy_above_hull_meV_per_atom": 33, "magnetic_order": "none"}, "notes_on_the_results": {"notes": ["By Löwdin's projections, Cu's d orbitals hold 9.68 electrons, and dxy + dx²−y² − (dxz + dyz)/2 − dz² is 0.00, with z along the axis of Vzz. These counts move charge from anions to cations, so they compare only between sites with like neighbours, and to about 0.03 electron. A positive imbalance makes Vzz more positive, but uneven p orbitals, which aren't counted, often outweigh it.", "At La1, La2 and Rh, a coarser mesh of k-points may change the gradient by up to a quarter, or by 0.04 × 10²¹ V/m² where it is small.", "The remaining notes are on the crystal's structure and ground state.", "Another structure of this formula, one from Alexandria in space group P2_1/m, lies 17 meV per atom below the crystal."]}, "run_times": {"this_property": ["r²SCAN single point with electric field gradients, 2 runs (4 atoms): 22 s (4,200 k-points) and 40 s (10,584 k-points) on 16 vCPUs (AMD EPYC).", "r²SCAN single point (4 atoms, 2,352 k-points): 47 s on 4 vCPUs (AMD EPYC).", "Together these used 20 vCPU-minutes."]}}